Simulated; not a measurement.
{"formula": "CoPt9In2", "space_group": "P4/mmm", "property": "magnetocrystalline anisotropy and orbital moments", "method": {"name": "r²SCAN with spin–orbit coupling, in the projected form, by second variation, summed by tetrahedra", "program": "dft", "known_error": "On 20 ferromagnetic metals in our tests, given their measured structures and orders, it had the measured easy direction for 16 and the anisotropy constant within a factor of two for 10, but another order can reverse its sign. r²SCAN has no unique form for spins that can tilt. On 60 random magnets with small cells, in the DFT code but with smearing, older PAW data and coarser k-meshes, the spin–orbit part in its multicollinear form, which we trust less, differed from the projected form's by a median of 21%, and had the other sign for 6. In the projected form, second variation came within 10% of self-consistent runs for 56 of the 58 of those that had both."}, "notes": ["With so heavy an element, second variation can be a third off a self-consistent result.", "The anisotropy is for 0 K, and includes the dipolar energy. We haven't tested the orbital moments against measurements.", "An element's sites are numbered as they come in the structure.", "The remaining notes are on the crystal's structure and ground state.", "r²SCAN puts the magnetic metals Cr, Fe and Co too low in energy beside many of their compounds, so one that has been made can seem unstable, most of all where that element is among its competing phases.", "r²SCAN can give a metal moments that are too large, or that the real one lacks, and can choose the wrong order."], "caution": "Some of these results are doubtful; see the notes after them.", "structure": {"cell": {"a": 3.964, "c": 11.932}, "sites": [["Co", "1a", 0, 0, 0], ["Pt", "1c", 0.5, 0.5, 0], ["Pt", "2e", 0, 0.5, 0.5], ["Pt", "2h", 0.5, 0.5, 0.329], ["Pt", "4i", 0, 0.5, 0.1564], ["In", "2g", 0, 0, 0.3293]], "relaxed_in": "r²SCAN", "starting_structure": "a calculated one from the Alexandria database"}, "values": {"anisotropy_constant_MJ_per_m3": 0.26, "anisotropy_energy_meV_per_magnetic_atom": 0.31, "easy_axis": "c", "direction_is_clear_of_the_k_point_error": false, "spin_magnetisation_T": 0.21, "orbital_moments_μB": {"spins along c": {"Co": 0.052, "Pt1": 0.07, "Pt2": 0.0, "Pt3": 0.014, "Pt4": 0.033}, "spins along a": {"Co": 0.048, "Pt1": 0.037, "Pt2": 0.007, "Pt3": 0.02, "Pt4": 0.03}}}, "ground_state": {"method": "r²SCAN", "program": "dft", "energy_above_hull_meV_per_atom": 9, "magnetic_order": "ferromagnetic"}, "notes_on_the_results": {"notes": ["Spin–orbit coupling is added to the collinear state by second variation. In r²SCAN the spin moments within atomic spheres are Co 2.36, Pt1 0.20, Pt2 0.05, Pt3 0.08, Pt4 0.17 μB.", "The easy axis comes out as c. Spins at right angles to it, along a, cost 0.306 meV per magnetic atom more, so K = 0.262 MJ/m³, to within about 0.147 from the k-points and how they are summed. K is too near its error, so which direction is easier isn't settled.", "In meV per magnetic atom, the energy along a less that along c is made of +0.263 from spin–orbit coupling in second variation with smearing, +0.070 from removing the smearing and −0.027 from the dipolar fields between the atoms (without a sample's shape). Half the change in each element's spin–orbit energy is Co +0.012, Pt +0.675, In +0.021. That splits what two elements cause together equally between them, and would add up to the first part if second order were exact. Here the shares add up to +0.708, which is far from it, so they are at best a rough guide to which element causes the anisotropy.", "Orbital moments are means over a site's atoms, projected on orthogonalised (Löwdin) atomic orbitals, in second variation, and positive where parallel to the atom's spin.", "The anisotropy field 2|K|/M would be 3.15 T and the hardness 2.75, but no field, magnetic hardness or energy product is given as a value, since K's sign isn't settled.", "The dipolar part is summed over the spin density of the run without spin–orbit coupling. It leaves out each atom's field on itself, taking an atom to be all the points that lie nearest to it.", "In its projected form, r²SCAN sees the spin density only along the direction that is being tested, so a tilt of the spins away from that direction has no exchange field.", "By the DFT code's own check, second variation's spin–orbit part may be off even in sign, through terms of higher order in the coupling or too coarse a k-mesh.", "The finest k-mesh has 5,400 points. The directions' energies are summed on it by tetrahedra, which have no smearing but converge more slowly with the k-mesh. The density, the spin and orbital moments and the elements' shares have a Gaussian smearing of 0.1 eV. The PAW data and the cutoff, of 627 eV, are the defaults of the DFT code."]}, "run_times": {"this_property": ["r²SCAN single point (12 atoms, 200 k-points, spin-polarised): 36 s on 4 vCPUs (Intel Xeon).", "NumPy and SciPy, dipolar sum over the spin density: 6 s on 4 vCPUs (Intel Xeon).", "r²SCAN single point with force-theorem magnetic anisotropy, continued from the converged state, 2 runs (12 atoms, 200 k-points, spin-polarised): 3.9 min (1,600-point k-mesh for the non-self-consistent bands) and 8.4 min (5,400-point k-mesh for the non-self-consistent bands) on 4 vCPUs (Intel Xeon).", "Together these used 52 vCPU-minutes."]}}